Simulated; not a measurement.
{"property": "capture of carriers at a defect's level", "host": "α-quartz SiO₂", "formula": "SiO2", "space_group": "P3_221", "defect": "Al on a site of Si next to C on a site of O", "symbol": "Al_Si–C_O", "level": "(+2/+1)", "method": "Every value is calculated by DFT, and not measured, in our plane-wave PAW DFT code. Each is under its method's name: the screened hybrid HSE06; DD-r²SCAN, which is r²SCAN with a share of 1/ε∞ = 0.417 of unscreened exact exchange; the middle-range hybrid HISS; or plain r²SCAN, whose gap is too narrow. The cell has 144 sites, on r²SCAN's lattice, with one mean-value k-point and smooth cutoffs centred on 510 eV (HSE06 and HISS) and 540 eV (DD-r²SCAN and r²SCAN). Each charge's start came from a search of many sites, shapes and spins in r²SCAN and HSE06, on an earlier build. HSE06 relaxed those starts. To find two states that a downhill path joins, one charge's structure is then given the other charge and relaxed. Each method relaxed both states at those spins, and followed each along the line through the minima, with closed shells kept unpolarised. Lower electronic states were searched for at both minima's structures, and not at the other points. The points take a looser SCF tolerance than the default, which moved a test's energy by under 0.2 meV. Where the carrier leaves its orbital on the defect, the difference of the two curves is extended as a straight line. Levels have Kumagai and Oba's correction (Phys. Rev. B 89, 195205), and count from that method's own band edges. The ions beyond the cell are added, as a second vibration that a point charge displaces, to the relaxation energies, Huang–Rhys factors, light, barriers and cross-sections. Cross-sections follow Alkauskas, Yan and Van de Walle (Phys. Rev. B 90, 075202), on each method's anharmonic curves. All take HSE06's electron–phonon coupling with the bands within 26 meV of the edge, uncorrected for the cell's charge, and a point charge's Sommerfeld factor at HSE06's harmonic mean mass. That analysis is by our own code. There is no spin–orbit coupling, dispersion term, vibrational entropy or narrowing of the gap by vibrations.", "lab_check": {"result": "This kind missed most of the marks that were set before it was compared with measurements. Only its levels passed. The figures are HSE06's, mostly for Si, Ge and GaN, and no gate oxide or silicon nitride was checked.", "levels": "Passed in HSE06 and DD-r²SCAN, and missed in the other two. 55 of 57 were found, and missed by 0.13 eV on average (10% of the gap), and by up to 0.67. DD-r²SCAN's missed by 0.13, HISS's by 0.18 and r²SCAN's by 0.28. Differences within a host missed by 0.14 eV, which is 90% of their mean size, though those over 0.2 eV had the right sign in 93% of pairs. The only three in oxides (Ga₂O₃ and ZnO) were all about 0.4 eV too shallow (34 to 71% of their depth). HSE06's gaps of GaN and AlN are 8% too narrow, and the other hybrids' 5 to 16% too wide. Oxides' gaps may be further off.", "relaxation_energies": "Missed. 20 were too large by 0.17 eV on average (53% of the measured mean), as an offset and not a factor, and the other hybrids' were larger still. In GaN about 0.07 eV of that comes from how the measured ones are defined. Changes within a host were good to 28%, and those over 0.1 eV had the right sign in 96% of pairs. Ten phonon energies were 37% too low, largely as they leave out the ions beyond the cell.", "light": "Missed. All 16 energies were too low, by 0.45 eV on average (17%; DD-r²SCAN's missed by 12% and HISS's by 11%) and by up to 1.3 in ZnO, though changes over 0.2 eV within a host all had the right sign. Ten widths in GaN were within 11% on average, but their order was unreliable.", "cross_sections": "Missed badly. 30 of 44 got a value. The 16 that release under three times their relaxation energy were off by a median factor of 10, and by up to 10⁵. The other 14 were off by a median factor of about 6,000, and by up to 10¹⁰ or more, nearly all too low, as were all 7 at attractive centres.", "barriers": "Missed. The cross-sections' own had a value for only 11, which missed by 0.02 eV on average, or as much as their size. Of the 16 classical barriers on the curves, 8 were under 0.1 eV, and the rest were 0.12 to 2.3 eV. So a high barrier or a small cross-section here doesn't show that the real capture is slow."}, "known_error": "A random sample, of 69 levels of 25 defects, was repeated in HSE06 in a cell about twice as large, at one k-point. In gaps over 2 eV the levels moved by 0.3% of the gap on average, the relaxation energies by 1.5% of their mean and the barriers by 5% of theirs. In narrower gaps those were 1.3%, 7% and 27%, the last mostly in a few cases. Cross-sections typically moved under twofold, but at worst by over 10⁵ (in Ge). By the later, fuller set of those repeats, about one in nine distances between the minima, and one in seven Huang–Rhys factors, moved by 10% or more. Searching 26 crossings in all coordinates changed their barriers by about 20% of their mean, and lowered 5 by over 0.1 eV. In a small cell, VASP's HSE06 repeated 172 sums of the two relaxation energies to 0.3% of their mean in the wider gaps, and to 0.5% in the narrower. In one more it ended in another electronic state, and was 55% higher. A barrier that rests on an extended curve is rough. Searching 61 defects again, with three times the random moves, found a lower state at 7 of their 183 stable charges (4%).", "definitions": "Q is the mass-weighted distance along the straight line from the higher charge's minimum (x = 0) to the lower's (x = 1). A charge's relaxation energy is its energy at the other's structure above its own minimum. Its phonon energy is from the cell's curvature along Q about that minimum, and its Huang–Rhys factor counts the phonons in its relaxation. A barrier on the curves is the least classical energy at which the two states meet, with the carrier at its band's edge. Tunnelling or a crossing off the line can make a real activation energy far lower, and a repulsive centre's field adds to it. Marcus's is (released − λ)²/4λ, for the mean relaxation energy λ, where the two are within twofold. A capture is inverted if it releases more than the final charge's relaxation energy. Light's energies are vertical ones, between the level and that band's edge. They're given where they lie in the gap and both charges keep the carrier on the defect, and don't show that it glows. A width is at half height, for a Gaussian. It takes one vibration along the line for all those in the cell, and so is narrower than they would give wherever soft and stiff ones both take part. A cross-section is for direct capture by many phonons alone, into one final structure, and is the coefficient over √(3kT/m), with the density-of-states mass. It leaves out capture through excited or hydrogen-like states, other vibrations, Auger capture and light, so a real one can be far larger. The carrier is taken to be in its band, though many oxides trap holes by themselves. A host's atom between the sites, with an empty site beside it, has sometimes just swung aside by about 1 Å, with its bonds whole. A small v is a vacancy.", "notes_with_values_in_HSE06_unless_they_name_another_method": ["Some of these results are doubtful; see the notes after them."], "band_gap_eV": {"HSE06": 7.82, "DD-r²SCAN": 10.58, "HISS": 8.97, "r²SCAN": 6.61}, "level_above_valence_band_eV": {"HSE06": 3.51, "DD-r²SCAN": 5.33, "HISS": 4.23, "r²SCAN": 2.69}, "distance_between_the_minima_u½Å": {"HSE06": 1.98, "DD-r²SCAN": 2.01, "HISS": 2.01, "r²SCAN": 1.95}, "longest_move_of_an_atom_Å": {"HSE06": 0.25, "DD-r²SCAN": 0.25, "HISS": 0.25, "r²SCAN": 0.26}, "part_of_each_relaxation_energy_from_ions_beyond_the_cell_eV": 0.33, "states": [{"charge": 2, "net_spin_μB": 1, "structure_in_HSE06": "One C lies 0.98 Å from a 2-fold site of O, with 1 O at 1.22 Å and 1 Si at 2.06 Å. One Al lies between the sites, with 4 O at 1.66 to 1.93 Å and 1 Si at 2.62 Å. A 4-fold site of Si is empty, 1.56 Å from the C and 2.06 Å from the Al. Those two atoms are 3.60 Å apart.", "relaxation_energy_eV": {"HSE06": 1.49, "DD-r²SCAN": 1.58, "HISS": 1.57, "r²SCAN": 1.43}, "phonon_energy_meV": {"HSE06": 48, "DD-r²SCAN": 48, "HISS": 48, "r²SCAN": 48}, "Huang_Rhys_factor": {"HSE06": 27.0, "DD-r²SCAN": 28.0, "HISS": 28.0, "r²SCAN": 26.0}}, {"charge": 1, "net_spin_μB": 0, "structure_in_HSE06": "One C lies between the sites, with 1 O at 1.32 Å and 1 Si at 2.02 Å. One Al lies between the sites, with 4 O at 1.66 to 1.93 Å and 1 Si at 2.62 Å. A 2-fold site of O is empty, 1.00 Å from the C and 3.53 Å from the Al. A 4-fold site of Si is empty, 1.59 Å from the C and 2.04 Å from the Al. The two empty sites are 1.62 Å apart. Those two atoms are 3.59 Å apart.", "relaxation_energy_eV": {"HSE06": 1.61, "DD-r²SCAN": 1.69, "HISS": 1.68, "r²SCAN": 1.55}, "phonon_energy_meV": {"HSE06": 54, "DD-r²SCAN": 54, "HISS": 54, "r²SCAN": 53}, "Huang_Rhys_factor": {"HSE06": 26.0, "DD-r²SCAN": 28.0, "HISS": 28.0, "r²SCAN": 26.0}}], "electron_capture": {"reaction": "Al_Si–C_O(+2) + e⁻ → Al_Si–C_O(+1)", "centre": "attractive", "energy_released_eV": {"HSE06": 4.31, "DD-r²SCAN": 5.25, "HISS": 4.74, "r²SCAN": 3.92}, "barrier_rests_on_an_extended_curve_in": "HSE06, DD-r²SCAN, HISS and r²SCAN", "Marcus's_barrier_eV": {"HSE06": 1.23, "DD-r²SCAN": 2.0, "HISS": 1.5, "r²SCAN": 0.98}, "emitted_light_eV": {"HSE06": 2.71, "DD-r²SCAN": 3.56, "HISS": 3.06, "r²SCAN": 2.36}, "its_width_at_0_K_eV": {"HSE06": 0.77, "DD-r²SCAN": 0.79, "HISS": 0.79, "r²SCAN": 0.76}, "absorbed_light_that_frees_the_carrier_eV": {"HSE06": 5.81, "DD-r²SCAN": 6.83, "HISS": 6.31, "r²SCAN": 5.35}, "doubts_on_the_cross_section": "An attractive centre often captures much faster through its hydrogen-like states.", "direct_multiphonon_cross_section_at_300_K_cm²": {"HSE06": 1.6e-21, "DD-r²SCAN": "under 1e-24", "HISS": 2.7e-23, "r²SCAN": 6.8e-20}, "in_HSE06": {"coupling_eV_per_u½Å": 0.046, "coupling_taken_at": "Al_Si–C_O(+1)", "Sommerfeld_factor_at_300_K": 51.0, "coefficient_at_300_K_cm³_per_s": 2.7e-14, "cross_section_cm²": {"150 K": 4.3e-22, "450 K": 1.3e-20}, "its_activation_energy_near_300_K_eV": 0.1}}, "hole_capture": {"reaction": "Al_Si–C_O(+1) + h⁺ → Al_Si–C_O(+2)", "centre": "repulsive", "energy_released_eV": {"HSE06": 3.51, "DD-r²SCAN": 5.33, "HISS": 4.23, "r²SCAN": 2.69}, "barrier_on_the_curves_eV": {"DD-r²SCAN": "over 2.5"}, "Marcus's_barrier_eV": {"HSE06": 0.62, "DD-r²SCAN": 2.08, "HISS": 1.05, "r²SCAN": 0.24}, "emitted_light_eV": {"HSE06": 2.02, "DD-r²SCAN": 3.75, "HISS": 2.67, "r²SCAN": 1.26}, "its_width_at_0_K_eV": {"HSE06": 0.73, "DD-r²SCAN": 0.76, "HISS": 0.75, "r²SCAN": 0.72}, "absorbed_light_that_frees_the_carrier_eV": {"HSE06": 5.12, "DD-r²SCAN": 7.02, "HISS": 5.91, "r²SCAN": 4.24}, "doubts_on_the_cross_section": "A point charge overstates the repulsion of so heavy or weakly screened a carrier.", "direct_multiphonon_cross_section_at_300_K_cm²": {"HSE06": "under 1e-24", "DD-r²SCAN": "under 1e-24", "HISS": "under 1e-24", "r²SCAN": "under 1e-24"}, "in_HSE06": {"coupling_eV_per_u½Å": 0.0049, "coupling_taken_at": "Al_Si–C_O(+2)", "Sommerfeld_factor_at_300_K": 4.2e-10}}, "agreement_between_methods": {"the_level_lies": {"in the gap's lower half": "HSE06, HISS and r²SCAN", "in the gap's upper half": "DD-r²SCAN"}, "the_lower_barrier_on_the_curves_is": {"the hole's": "HSE06 and r²SCAN", "the electron's": "DD-r²SCAN", "neither, within 0.05 eV or both too high": "HISS"}, "the_electron's_capture_is": {"inverted": "HSE06, DD-r²SCAN, HISS and r²SCAN"}, "the_hole's_capture_is": {"inverted": "HSE06, DD-r²SCAN, HISS and r²SCAN"}, "range_of_λ_among_the_hybrids_as_percent_of_its_mean": 5}, "atoms_in_HSE06": {"orbital_that_takes_the_carrier": "By Löwdin's projections at x = 0.5 and one k-point, which can make like atoms differ, it has 70% on C1 (mostly p), 12% on O1 (mostly p) and 7% on Si1 (mostly p), and 0% on the half of the atoms that is furthest from the defect.", "bonds_and_near_distances_that_change_most_Å_from_+2_to_+1": ["Si2–O1 1.849 → 1.723", "O1–C1 1.219 → 1.316", "C1–Si1 2.062 → 2.018", "O8–Si1 1.588 → 1.630", "O7–Si1 1.596 → 1.635", "O6–Si1 1.594 → 1.627"], "columns": "atom | place at x = 0, in Å from the defect's middle | move to x = 1, in Å | moments at x = 0 and 1, in μB | Bader charges likewise", "nearest_atoms": ["C1 | 1.60 -0.21 0.59 | -0.03 0.20 0.16 | 0.62 0.00 | 0.57 -0.01", "Al1 | -1.74 0.34 -0.65 | 0.02 0.02 0.00 | 0.00 0.00 | 2.58 2.58", "O1 | 1.59 0.17 -0.57 | -0.01 -0.02 0.01 | 0.17 0.00 | -1.34 -1.41", "O2 | -1.07 -1.17 -0.87 | -0.06 -0.01 0.01 | 0.00 0.00 | -1.68 -1.68", "O3 | -1.00 1.19 0.59 | -0.05 0.05 0.01 | 0.00 0.00 | -1.68 -1.68", "O4 | -3.59 0.60 -0.82 | 0.00 0.01 0.00 | 0.00 0.00 | -1.71 -1.71", "O5 | -1.90 1.56 -2.13 | 0.00 0.01 0.00 | 0.00 0.00 | -1.70 -1.70", "Si1 | 1.66 -2.00 1.61 | -0.03 0.12 -0.09 | 0.09 0.00 | 3.26 3.13", "Si2 | 1.80 1.73 -1.55 | -0.02 -0.12 0.09 | 0.02 0.00 | 3.33 3.33", "O6 | 1.69 -3.13 0.48 | -0.02 -0.01 0.00 | 0.03 0.00 | -1.67 -1.68", "O7 | 3.00 -1.95 2.48 | -0.02 -0.01 -0.04 | 0.00 0.00 | -1.67 -1.67", "O8 | 0.41 -2.19 2.57 | 0.02 -0.02 -0.01 | 0.00 0.00 | -1.67 -1.67"]}, "curves_in_HSE06": {"columns": "x | Q in u½Å | the cell's energy in eV above its own minimum, of Al_Si–C_O(+2) | of Al_Si–C_O(+1). Brackets mark a point that the curve leaves out, as one charge's electrons are changing their state there or before it, and a dash one that wasn't obtained.", "points": ["-1.85 | -3.66 | 2.510 | –", "-1.25 | -2.47 | 1.344 | (4.965)", "-0.77 | -1.53 | 0.571 | 3.586", "-0.35 | -0.70 | 0.128 | 2.243", "0.00 | 0.00 | 0.000 | 1.275", "0.25 | 0.49 | 0.069 | 0.733", "0.50 | 0.99 | 0.281 | 0.331", "0.75 | 1.48 | 0.645 | 0.084", "1.00 | 1.98 | 1.161 | 0.000", "1.32 | 2.62 | 2.054 | 0.143", "1.66 | 3.29 | 3.252 | 0.600", "2.01 | 3.99 | 4.744 | 1.396", "2.39 | 4.73 | (6.558) | 2.594"]}, "host_crystal": {"primitive_cell_Å": ["4.9192 0.0000 0.0000", "-2.4596 4.2602 0.0000", "0.0000 0.0000 5.4160"], "supercell_matrix": [[-2, 1, 0], [-2, -3, 0], [2, 1, 2]], "nearest_image_Å": 13, "means_over_directions_in_r²SCAN": {"optical_permittivity": 2.4, "static_permittivity": 4.5, "mean_longitudinal_optical_phonon_meV": 124}, "masses_of_one_band_and_valley_in_HSE06": {"electron": {"density_of_states": 0.49, "harmonic_mean": 0.49}, "hole": {"density_of_states": 4.2, "harmonic_mean": 3.0}}}, "notes_on_the_results": {"notes_with_values_in_HSE06_unless_they_name_another_method": ["In Al_Si–C_O(+2), Al has left its site.", "Al_Si–C_O(+2) is never the lowest charge (a negative U), by at least 0.14 eV: +3 and +1 are equal at 2.07 eV from the valence band's edge.", "This Al_Si–C_O(+1) lies 1.58 eV above the lowest that was found at that charge, and so is metastable. The level between the two charges' lowest states is at 1.93 eV from the valence band's edge.", "In Al_Si–C_O(+1), Al has left its site.", "At its own structure Al_Si–C_O(+1) has a lower electronic state than the one whose values are given: by 0.11 eV in HSE06 (net spin 0 μB), 0.30 eV in DD-r²SCAN (net spin 0 μB), 0.18 eV in HISS (net spin 0 μB) and 0.20 eV in r²SCAN (net spin 0 μB).", "At the other charge's structure Al_Si–C_O(+1) has a lower electronic state than the one whose values are given: by 0.36 eV in HSE06 (net spin 2 μB), 0.69 eV in DD-r²SCAN (net spin 2 μB), 0.53 eV in HISS (net spin 2 μB) and 0.48 eV in r²SCAN (net spin 2 μB).", "A level that involves a strongly relaxed state can depend on the cell. "]}, "run_times": ["HSE06 relaxation and search for lower electronic states in our DFT code, 4 runs (144 atoms): 20 to 86 s each on one H100.", "HSE06 in our DFT code: both charges' relaxations, the points of both curves, and the searches for lower electronic states (144 atoms): 251 s on one H100.", "HSE06 relaxation of the perfect supercell, and band edges in the primitive cell, in our DFT code (144 atoms): 15 s on one H200.", "HSE06 electron–phonon couplings with the band edges in our DFT code (144 atoms): 131 s on one H100.", "DD-r²SCAN in our DFT code: both charges' relaxations, the points of both curves, and the searches for lower electronic states (144 atoms): 358 s on one H100.", "DD-r²SCAN relaxation of the perfect supercell, and band edges in the primitive cell, in our DFT code (144 atoms): 14 s on one H200.", "HISS in our DFT code: both charges' relaxations, the points of both curves, and the searches for lower electronic states (144 atoms): 402 s on one H100.", "HISS relaxation of the perfect supercell, and band edges in the primitive cell, in our DFT code (144 atoms): 24 s on one H200.", "r²SCAN in our DFT code: both charges' relaxations, the points of both curves, and the searches for lower electronic states (144 atoms): 1,267 s on 32 vCPUs (AMD EPYC 9755).", "r²SCAN relaxation of the perfect supercell, and band edges in the primitive cell, in our DFT code (144 atoms): 10 s on 32 vCPUs (AMD EPYC)."]}